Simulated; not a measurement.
{"formula": "CsLiThS3", "space_group": "Cmcm", "property": "spin–orbit splittings at the band edges", "method": {"name": "r²SCAN with spin–orbit coupling", "program": "dft", "known_error": "In our tests on 11 semiconductors with no atom heavier than tellurium, r²SCAN's split-off energies were typically 5% under the measured ones (in Carrier and Wei, arXiv:cond-mat/0403409), while its gaps are usually too narrow, and its spin splittings have had only one test against measurement (Sakano et al., arXiv:1205.3005)."}, "notes": ["The bands, and so the gap, were made self-consistent with spin–orbit coupling, with no atom moved.", "The crystal has an inversion, which with time reversal keeps every level twofold, so no band's spins are split.", "Coordinates of k are in the reciprocal axes of the conventional cell.", "The remaining notes are on the crystal's structure and ground state.", "The gap in r²SCAN+rVV10 is typically 20 to 30% too narrow, by our tests."], "values": {"r²SCAN_gap_without_the_coupling_eV": 3.25, "r²SCAN_gap_with_the_coupling_eV": 3.24, "valence_top_at": "near k = (0, 1, 0.17)", "conduction_bottom_at": "near k = (0.5, 0, 0)", "valence_spin_splitting_meV": 0, "valence_spin_splitting_coefficient_α_eV_Å": 0, "conduction_spin_splitting_meV": 0, "conduction_spin_splitting_coefficient_α_eV_Å": 0}, "structure": {"cell": {"a": 4.203, "b": 14.826, "c": 10.838}, "sites": [["Cs", "4c", 0, 0.2617, 0.25], ["Li", "4c", 0, 0.5407, 0.25], ["Th", "4a", 0, 0, 0], ["S", "4c", 0, 0.9544, 0.25], ["S", "8f", 0, 0.3824, 0.5534]], "relaxed_in": "r²SCAN+rVV10", "starting_structure": "a calculated one from the Open Quantum Materials Database"}, "ground_state": {"method": "r²SCAN+rVV10", "program": "dft", "energy_above_hull_meV_per_atom": 0, "magnetic_order": "none"}, "notes_on_the_results": {"notes": ["Without the coupling, neither edge is a threefold level that lies clear of the other bands, so no split-off energy is given."]}, "run_times": {"this_property": ["r²SCAN single point, 2 runs (12 atoms): 6 s (48 k-points) and 10 s (120 k-points) on 4 vCPUs (AMD EPYC).", "r²SCAN single point with band energies (12 atoms, 48 k-points, bands at 52 k-points): 7 s on 16 vCPUs (AMD EPYC).", "r²SCAN single point with band energies, 2 runs (12 atoms, 48 k-points): 7 s (bands at 7 k-points) and 18 s (bands at 15 k-points) on 4 vCPUs.", "r²SCAN+SOC single point with band energies (12 atoms, 48 k-points, with a search for the band edges over many further k-points): 11 s on 16 vCPUs (AMD EPYC).", "Together these used 7.5 vCPU-minutes."]}}